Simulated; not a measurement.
{"formula": "Na2CeYO4", "space_group": "P2/m", "property": "band gap", "method": {"name": "HSE06, without phonons or spin–orbit coupling", "program": "dft", "known_error": "We have no test on such magnets, and in our tests on 44 magnetic insulators of 3d metals HSE06 missed the measured gap by 0.7 eV on average."}, "notes": ["Whether the gap is direct is judged in the zone of the magnetic cell, which is twice as large as the crystal's primitive cell and folds its bands.", "The remaining notes are on the crystal's structure and ground state.", "r²SCAN+U can choose the wrong magnetic order, or give one to a crystal that really has none."], "structure": {"cell": {"a": 5.885, "b": 3.497, "c": 6.082, "beta": 110.22}, "sites": [["Na", "1a", 0, 0, 0], ["Na", "1f", 0, 0.5, 0.5], ["Ce", "1e", 0.5, 0.5, 0], ["Y", "1g", 0.5, 0, 0.5], ["O", "2m", 0.2825, 0, 0.7485], ["O", "2n", 0.2856, 0.5, 0.2712]], "relaxed_in": "r²SCAN+U (U = 1 eV on Ce)", "starting_structure": "a calculated one from the Alexandria database"}, "values": {"band_gap_eV": 2.93, "gap_type": "direct", "least_direct_gap_eV": 2.93, "sizes_of_the_largest_moments_within_atomic_spheres_μB": {"Ce": 0.92}}, "ground_state": {"method": "r²SCAN+U", "program": "dft", "energy_above_hull_meV_per_atom": 37, "band_gap_eV": 1.6, "magnetic_order": "antiferromagnetic"}, "run_times": {"this_property": ["HSE06 single point with band energies (16 atoms, 36 k-points, bands at 4 k-points, spin-polarised): 4.6 min on 16 vCPUs (Intel Xeon)."]}}